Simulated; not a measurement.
{"formula": "K2Si4O9", "space_group": "P6_3/m", "property": "Seebeck coefficient against doping and temperature", "of": {"carriers": "electrons"}, "method": {"name": "Boltzmann equation at a constant relaxation time, on HSE06's bands with spin–orbit coupling, as our own script fitted them to its levels and r²SCAN's", "program": "The DFT code and BoltzTraP2 26.3.1", "known_error": "In our only tests with gaps over 1 eV in r²SCAN, on three oxides and TiCoSb, whose gaps reach 2.2 eV, it fell short of all 14 measured coefficients, typically by a third. Our checks add no k-points between the lines that a note describes, so a value can occasionally be off by several times what they show, above all where many bands cross near an edge, as in a supercell."}, "notes": ["Each mass is that of one parabolic band with as many electrons and the same conductivity or Seebeck coefficient.", "The values without an axis are for grains of all orientations side by side.", "While one sign of carrier conducts, the coefficient depends on how the relaxation time changes with energy, and not on its length. The second set of values has scattering in proportion to the density of states, which in doped crystals missed measurements by more, nearly always falling short, and sometimes had the wrong sign.", "The highest power factor is sought among the dopings of 10¹⁷ to 10²¹ per cm³ that give the coefficient the carriers' own sign, and leave the Fermi level within 0.5 eV of the gap.", "Doping only moves the Fermi level in the static crystal's bands, which is crude at 10²¹ per cm³. Phonon drag and polarons are left out, and whether the crystal can be so doped or so heated isn't calculated.", "The remaining notes are on the crystal's structure and ground state.", "The measured crystal that matches it was made under high pressure, and may be only metastable at normal pressure.", "The gap in r²SCAN is typically 20 to 30% too narrow, by our tests."], "caution": "Some of these results are doubtful; see the notes after them.", "values": {"net_doping_per_cm3": [1e+18, 1e+19, 1e+20, 1e+21], "seebeck_coefficient_microvolt_per_K": {"300 K": [-394, -204, -64, null], "600 K": [-484, -289, -117, null], "900 K": [-537, -341, -158, null]}, "seebeck_coefficient_with_scattering_by_density_of_states_microvolt_per_K": {"300 K": [-350, -164, -41, null], "600 K": [-438, -244, -82, null], "900 K": [-489, -293, -117, null]}, "seebeck_coefficient_by_axis_microvolt_per_K": {"a": {"300 K": [-394, -204, -64, null], "600 K": [-484, -289, -117, null], "900 K": [-537, -340, -158, null]}, "c": {"300 K": [-394, -204, -64, null], "600 K": [-484, -289, -117, null], "900 K": [-538, -341, -159, null]}}, "conductivity_over_relaxation_time_1e18_per_ohm_m_s": {"300 K": [0.06, 0.6, 5.8, null], "600 K": [0.059, 0.59, 5.7, null], "900 K": [0.058, 0.57, 5.6, null]}, "conductivity_over_relaxation_time_by_axis_1e18_per_ohm_m_s": {"a": {"300 K": [0.059, 0.58, 5.6, null], "600 K": [0.057, 0.57, 5.6, null], "900 K": [0.056, 0.56, 5.5, null]}, "c": {"300 K": [0.063, 0.63, 6.1, null], "600 K": [0.062, 0.62, 6.0, null], "900 K": [0.061, 0.61, 5.9, null]}}, "fermi_level_above_the_conduction_band_bottom_eV": {"300 K": [-0.05, 0.02, 0.16, null], "600 K": [-0.16, -0.03, 0.15, null], "900 K": [-0.29, -0.11, 0.13, null]}, "conductivity_mass_in_electron_masses": {"300 K": [0.47, 0.47, 0.49, null], "600 K": [0.48, 0.48, 0.49, null], "900 K": [0.49, 0.49, 0.5, null]}, "seebeck_mass_in_electron_masses": {"300 K": [0.46, 0.46, 0.47, null], "600 K": [0.46, 0.47, 0.47, null], "900 K": [0.47, 0.47, 0.47, null]}, "highest_power_factor_over_relaxation_time_1e10_W_per_m_K2_s": {"300 K": 2.8, "600 K": 7.9, "900 K": 14}, "doping_at_that_power_factor_per_cm3": {"300 K": 3e+19, "600 K": 8e+19, "900 K": 1e+20}, "seebeck_coefficient_at_that_power_factor_microvolt_per_K": {"300 K": -130, "600 K": -134, "900 K": -132}, "gap_of_these_bands_eV": 6.64}, "structure": {"cell": {"a": 6.615, "c": 9.532}, "sites": [["K", "4f", "1/3", "2/3", 0.0569], ["Si", "2b", 0, 0, 0], ["Si", "6h", 0.3652, 0.1307, 0.25], ["O", "6h", 0.4907, 0.4173, 0.25], ["O", "12i", 0.0212, 0.7896, 0.6061]], "relaxed_in": "r²SCAN", "starting_structure": "a measured one from the Crystallography Open Database"}, "ground_state": {"method": "r²SCAN", "program": "dft", "energy_above_hull_meV_per_atom": 0, "magnetic_order": "none"}, "notes_on_the_results": {"notes": ["The bands are r²SCAN's, corrected by a fit to HSE06's own levels at 36 k-points. Near the edges the fit misses a point that is left out of it by about 2 meV, on average.", "The bands have a gap of 6.64 eV, against a gap of 5.57 eV in r²SCAN with spin–orbit coupling.", "Within 0.3 eV of their bottom, the conduction bands have minima at Γ (one valley).", "The sums count the calculated bands' states within 1.2 eV of the band edges, with BoltzTraP2's limit on the Fermi function's argument (fd._FD_XMAX) set to 60. For the second set, our script finds the mean squared velocity at each energy in bins of 0.005 meV, on up to eight randomly shifted k-meshes.", "BoltzTraP2 interpolated the bands from 243 k-points that symmetry leaves distinct, and misses further points near the edges by about 1 meV. The crystal's lattice planes lie up to 9.5 Å apart, so each k-point near a band edge was put on a line of 16 across the zone, at right angles to those planes. As a check, the sums were repeated with lines of half as many, and with a Fourier series that is smoother from one line to the next, each time with other random shifts. That changes the given tables of Seebeck coefficients and conductivities by 3% or less, with a coefficient's size taken as at least 86 μV/K and at most 500.", "A null Seebeck coefficient at one doping is where the Fermi level would lie over 0.5 eV beyond the gap, which wasn't calculated."]}, "run_times": {"this_property": ["r²SCAN+SOC single point with band energies, 5 runs (30 atoms, 48 k-points): from 15 s (bands at 3 k-points) to 58 s (bands at 56 k-points) on 16 vCPUs (AMD EPYC), summing to 2.7 min.", "Gaussian-process model of a hybrid's correction to the bands, 3 runs: 2 s each on 4 vCPUs (AMD EPYC), summing to 6 s.", "HSE06+SOC single point with band energies, 4 runs (30 atoms, 18 k-points, light settings): from 95 s (bands at 6 k-points) to 2.0 min (bands at 9 k-points) on 32 vCPUs (AMD EPYC), summing to 7.4 min.", "r²SCAN+SOC single point with band energies, 2 runs (30 atoms, 48 k-points): 2.6 min (bands at 75 k-points) and 3.8 min (bands at 74 k-points) on 16 vCPUs (Intel Xeon).", "BoltzTraP2, band interpolation and Boltzmann transport, 3 runs (30 atoms, 13 bands): from 16 s to 21 s (both of those: 243 irreducible k-points) on 4 vCPUs (AMD EPYC), summing to 53 s.", "BoltzTraP2, band interpolation and search for valleys (30 atoms, 13 bands, 100 irreducible k-points): 3 s on 4 vCPUs (AMD EPYC).", "Together these used 6.5 vCPU-hours."]}}